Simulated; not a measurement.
{"film": "amorphous Ga–Zn oxide (Ga:Zn = 2:1)", "defect": "one added H", "method": "Plane-wave PAW DFT in VASP 6.6.1, with the potentials In_d, Ga_d_GW, Zn, O and H, at 450 eV, in a periodic amorphous cell of about 72 metal atoms, made self-consistent at the one k-point (¼, ¼, ¼). Each run begins with a rough one in PBEsol, which in a charged cell gives a BRMIX warning, as it starts from neutral atoms. Every run is a single point at a structure that r²SCAN relaxed in our DFT code, in a cell that a learned potential had quenched. A defect's structure is a minimum from a search about one site. It needn't be the lowest there, nor its charge the stable one. The cell has one defect for about 100 O, and a uniform background cancels any charge. Its O are matched to the perfect film's by the least movement, which also names any vacant site, and a distance from the defect is from the nearest of that site and its H. r²SCAN and LAK are meta-GGAs, and HSE06 is a screened hybrid. A shift is a core electron's binding energy, as XPS sees it, less its element's mean in the perfect cell. An initial-state shift has no hole, and is that of the depth of r²SCAN's 1s level, for the metals too. A shift with the hole comes from the cost in total energy of taking an electron from one atom's O 1s, In 3d, Ga 2p or Zn 2p shell and out of the cell, while the valence electrons relax, without spin, and the atoms and the other core electrons are held. That cost less the 1s level's depth is set against its mean over eight O, or two atoms of that metal, drawn at random from the perfect cell, and the difference is added to the initial-state shift. A defect's cell is aligned with the perfect one on the levels of the half of the atoms that lie furthest from the defect. The atoms described are any hydroxyl's O, the nearest metal to any H on metal and, where electrons are trapped, the nearby metal or pair of metals whose spheres gain most s electrons in r²SCAN. Beside an H, those must also match the metals that hold the electrons in our DFT code. If that leaves no O or no metal, the most changed one is added, which is that within 4 Å whose 1s level the defect moves most, up or down. In, Ga and Zn count as bonded to O within 2.65, 2.35 and 2.5 Å, and to H within 2.45, 2.2 and 2.25, and H to O within 1.3.", "film's_making": "The film is modelled by 8 cubic, periodic and stoichiometric cells of 168 atoms, with no surface and no hydrogen of their own. A learned potential cooled each from a melt, at 10 K/ps from 1,900 to 700 K, at no pressure. r²SCAN relaxed the cells to zero pressure, though a cube keeps a shear stress of about 1 GPa, and aged them: it put a vacancy (neutral, and +2) or a proton at each O, or a hydride beside each metal atom, relaxed, undid that and relaxed again, and kept any form that was over 0.04 eV lower with no O–O or metal–metal bond. A wider search can still find lower ones. A sputtered or ALD film isn't made so, and its structure may differ.", "known_errors": "An initial-state shift can have the wrong sign beside a defect: in our first 450 or so defects, r²SCAN's hole added 0.4 to 1.0 eV at a hydroxyl, and took 0.3 to 1.0 eV from a metal with trapped electrons, 0.2 ± 0.1 from a hydride's metal and 0.1 ± 0.2 from an O beside a vacancy. Beside a charged defect that was alone, with no free carriers, the shifts would be roughly 0.2 eV higher for each positive charge and lower for each negative one, which can be 100% of them, and that isn't added. The few drawn atoms leave the zero of the shifts with a hole unsure by about 0.04 eV, or 8% of a shift of 0.5 eV. In five defects' cells, a cutoff of 600 eV or four k-points moved r²SCAN's shifts by at most 0.01 eV, or 2% of their mean size. Between gases, such shifts were within about 5% of those of PySCF with all electrons, though each metal had only two or three gases. No larger cell was tried, and no second code has repeated a film.", "lab_check": "Against hydroxyls' measured O 1s shifts in eight crystalline hydroxides and oxyhydroxides, r²SCAN's were 14% (0.16 eV) off on average, mostly too small, which passes our bar of 25%. LAK's and HSE06's were 12% off. In amorphous InGaZnO₄, ZnGa₂O₄ and ZnAl₂O₄, seven separations of O 1s from a metal's line, less the same in that metal's own oxide, were 92% (0.23 eV) off in r²SCAN, which misses that bar, though the sources themselves scatter by 0.1 to 0.3 eV. The shifts of metal–metal bonds in GaSe and InSe had the right sign and were 33% too small, but are too few for a test. No shift at a vacancy or a hydride was checked.", "series": "XPS shifts: added H atoms in amorphous Ga–Zn oxide (Ga:Zn = 2:1)", "cell": {"name": "cell 2, site 149", "atoms_with_no_defect": "Ga48 Zn24 O96", "side_Å": 12.77, "film's_density_g/cm³": 5.08}, "charge": "+1", "hydrogen_is": "a hydroxyl", "atoms_within_4_Å_of_the_defect_or_described_below,_by_their_numbers_in_this_cell,_xyz_in_Å": "H 168: 0.00 0.00 0.00; O 140: -0.83 0.55 0.34; O 142: 1.16 -0.84 -0.16; Ga 10: -0.20 0.55 2.12; Ga 7: -2.03 0.24 -1.09; O 149: -1.36 -1.49 -1.52; Ga 45: 0.57 -2.56 -0.23; Ga 4: 2.60 -0.02 -0.91; O 162: 1.54 1.25 2.12; O 84: -0.38 -1.11 2.77; O 90: -1.23 1.11 -2.50; O 166: 1.86 1.34 -2.14; O 102: -0.97 -3.04 0.67; Ga 40: 0.46 0.97 -3.25; Ga 25: -0.20 -2.00 -2.95; O 81: 3.26 1.53 -0.14; Zn 64: -2.00 -2.01 2.23; O 128: -1.16 1.77 3.11; O 73: 1.02 -0.79 -3.58; Zn 69: 2.98 -0.06 2.40; Ga 15: -2.36 -2.96 -0.71; O 95: 0.64 -3.30 -1.95; O 120: 1.28 3.69 0.08; O 85: -3.83 0.05 -0.98; Ga 47: 1.91 3.04 1.73", "atoms": [{"line": "O 1s of atom 140", "is": "a hydroxyl's O", "neighbours_(and_how_many_O_each_metal_has)": "Ga at 1.89 Å (4 O), Ga at 1.89 Å (4 O); H at 1.048 Å", "from_the_defect_Å": 1.05, "in_the_perfect_film": "Ga at 1.81 Å (4 O), Ga at 1.83 Å (4 O), Zn at 2.05 Å (5 O)", "moved_from_there_Å": 0.54, "initial-state_shift_in_r²SCAN_eV": 0.47, "of_which_the_change_from_the_perfect_film_eV": 1.02, "shift_with_the_hole_eV": {"r²SCAN": 0.92, "LAK": 1.04, "HSE06": 0.95}}, {"line": "Ga 2p of atom 7", "is": "the most changed metal within 4 Å", "neighbours": "O at 1.82, 1.84, 1.89 and 1.91 Å; nearest metal Ga at 3.24 Å", "from_the_defect_Å": 2.31, "in_the_perfect_film": "O at 1.81, 1.84, 1.86 and 1.89 Å; nearest metal Ga at 3.21 Å", "moved_from_there_Å": 0.1, "initial-state_shift_in_r²SCAN_eV": 0.07, "of_which_the_change_from_the_perfect_film_eV": 0.38, "shift_with_the_hole_eV": {"r²SCAN": 0.06, "LAK": 0.07, "HSE06": 0.08}}], "other_atoms_within_4_Å": {"columns": "the atom (and its neighbours), its distance from the defect in Å, its initial-state shift in r²SCAN, and the change in that from the perfect film, in eV", "rows": ["O 142 (Ga2) 1.45 -0.22 0.04", "Ga 10 (4 O) 2.20 -0.18 0.34", "O 149 (Ga3) 2.52 -0.11 -0.19", "Ga 45 (4 O) 2.64 -0.36 -0.01", "Ga 4 (4 O) 2.76 0.04 -0.03", "O 162 (Ga2Zn, was Ga2Zn2) 2.90 0.24 0.13", "O 84 (GaZn2) 3.00 -0.55 0.23", "O 90 (Ga2Zn) 3.00 0.26 0.02", "O 166 (Ga3) 3.14 0.24 -0.04", "O 102 (Ga2Zn2) 3.26 -0.30 0.12", "Ga 40 (4 O) 3.42 -0.03 -0.02", "Ga 25 (4 O) 3.57 -0.12 -0.11", "O 81 (Ga3) 3.60 0.08 0.06", "Zn 64 (5 O) 3.61 -0.14 0.04", "O 128 (GaZn3) 3.76 0.01 0.64", "O 73 (Ga2Zn) 3.81 0.16 -0.05", "Zn 69 (4 O) 3.83 -0.01 0.00", "Ga 15 (5 O) 3.85 -0.45 -0.03", "O 95 (Ga2Zn) 3.89 -0.06 -0.01", "O 120 (Ga3) 3.91 0.64 0.01", "O 85 (Ga2Zn) 3.96 -0.33 0.14", "Ga 47 (4 O) 3.98 0.10 0.06"]}, "initial-state_shifts_in_r²SCAN_of_the_cell's_95_O_other_than_a_hydroxyl's": {"mean_change_from_the_perfect_film_of_the_13_within_4_Å_eV": 0.08, "greatest_eV": {"here": 0.88, "at_the_same_sites_in_the_perfect_film": 0.93}, "number_over_+0.8_eV": {"here": 2, "at_the_same_sites_in_the_perfect_film": 3}}, "rough_addition_to_the_shifts_beside_the_defect_if_it_were_alone,_with_no_background_or_free_carriers,_as_a_point_charge_in_the_film's_calculated_static_permittivity_eV": 0.25, "mean_seconds_for_one_hole_on_16_vCPUs,_with_the_last_two_starting_from_r²SCAN's_orbitals": {"the start in PBEsol": 292, "r²SCAN": 344, "LAK": 404, "HSE06": 2976}, "run_times": ["r²SCAN ground state, with core levels and field gradients, in VASP, 2 runs (168 to 169 atoms): 451 to 770 s each on 16 vCPUs (AMD EPYC, Intel Xeon).", "single points with a core hole in r²SCAN, then LAK, then HSE06, in VASP, 2 runs (169 atoms): 3,979 to 4,056 s each on 16 vCPUs (AMD EPYC).", "LAK ground state, with core levels and field gradients, in VASP (169 atoms): 579 s on 16 vCPUs (Intel Xeon).", "HSE06 ground state, with core levels and field gradients, in VASP (169 atoms): 3,628 s on 16 vCPUs (Intel Xeon)."]}